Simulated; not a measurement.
{"formula": "EuSi2", "space_group": "P6/mmm", "property": "electric field gradients and quadrupole couplings", "method": {"name": "r²SCAN", "program": "dft", "known_error": "In our tests on 74 crystals, none a known magnet or with a U, 83 quadrupole couplings lay typically 10% from the measured ones, but small ones can be far off, and in four salts with nearly degenerate d orbitals Fe's Mössbauer splittings were mostly 1.6 to 3 times too large."}, "notes": ["The gradients are for atoms at rest. Vzz is the tensor's principal value of largest size. A coupling is the size of eQVzz/h, for the isotope's tabulated quadrupole moment Q (Stone, IAEA, INDC(NDS)-0833, 2021).", "Spin–orbit coupling is left out, which can move the gradients at and beside Eu. In our tests it moved some heavy elements' by next to nothing, and Bi's in Bi₂Se₃ by over half.", "We haven't compared a gradient at Eu with measurement, so the known error doesn't cover it.", "The gradients are those of the magnetic state, whose order, uneven filling of the orbitals or slight distortion can give a site a gradient or an asymmetry that the structure's symmetry forbids. Where it makes a site's atoms differ, the largest is given. An NQR line leaves out the hyperfine field of that order, which would split it.", "The remaining notes are on the crystal's structure and ground state.", "A real form can lie above another if it is made at high pressure or temperature. DFT can also misrank two forms, as r²SCAN puts rutile above anatase, and hcp Co above bcc.", "r²SCAN puts Eu's filled 4f levels too high, which narrows the gap of a compound of divalent Eu or closes it, and its volume can be 5% too small. It also binds trivalent Eu too weakly, by about 0.6 eV for each Eu atom beyond its usual error, in our test against measurement.", "r²SCAN can choose the wrong magnetic order in a metal."], "caution": "Some of these results are doubtful; see the notes after them.", "structure": {"cell": {"a": 4.057, "c": 4.286}, "sites": [["Eu", "1a", 0, 0, 0], ["Si", "2d", "1/3", "2/3", 0.5]], "relaxed_in": "r²SCAN", "starting_structure": "a calculated one from the Materials Project"}, "values": {"sites": {"Eu": {"Vzz_1e21_V_per_m2": 2.99, "asymmetry": 0.16, "Vzz_axis": "along c", "isotope": "151Eu", "quadrupole_coupling_size_MHz": 65.3, "highest_NQR_line_MHz": 19.5}, "Si": {"Vzz_1e21_V_per_m2": -2.43, "asymmetry": 0.05}}}, "ground_state": {"method": "r²SCAN", "program": "dft", "energy_above_hull_meV_per_atom": 40, "magnetic_order": "antiferromagnetic"}, "notes_on_the_results": {"notes": ["At Si, a coarser mesh of k-points may change the gradient by up to a quarter, or by 0.04 × 10²¹ V/m² where it is small.", "The remaining notes are on the crystal's structure and ground state.", "The crystal lies 40 meV per atom above another structure of this formula, a measured one (COD 1527357) in space group I4_1/amd.", "A non-collinear magnetic order, of which none was calculated, is likely to be lower."]}, "run_times": {"this_property": ["r²SCAN single point with electric field gradients, 2 runs (12 atoms, spin-polarised): 41 s (360 k-points) and 63 s (768 k-points) on 16 vCPUs (AMD EPYC)."]}}